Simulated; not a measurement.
{"formula": "CaP3", "space_group": "P-1", "property": "plasma frequency and Fermi velocity", "method": {"name": "r²SCAN", "program": "The DFT code and BoltzTraP2 26.3.1", "known_error": "In our tests on 28 metals, its plasma frequencies missed the measured ones by 13% in the median and were mostly too high, most of all in the magnets Fe and FeSn, at 1.7 and 2.6 times the measured."}, "caution": "Some of these results are doubtful; see the notes after them.", "values": {"plasma_frequency_eV": null, "rms_fermi_velocity_1e5_m_per_s": null, "resistivity_times_mean_free_path_1e-16_ohm_m2": null}, "structure": {"cell": {"a": 5.59, "b": 5.658, "c": 5.684, "alpha": 69.71, "beta": 79.84, "gamma": 75.11}, "sites": [["Ca", "2i", 0.1771, 0.1405, 0.1449], ["P", "2i", 0.099, 0.2999, 0.5967], ["P", "2i", 0.3731, 0.675, 0.893], ["P", "2i", 0.4933, 0.3037, 0.4994]], "relaxed_in": "r²SCAN", "starting_structure": "a calculated one from the Materials Project"}, "ground_state": {"method": "r²SCAN", "program": "dft", "energy_above_hull_meV_per_atom": 0, "magnetic_order": "none"}, "notes_on_the_results": {"notes": ["BoltzTraP2 interpolated the bands from 1796 irreducible k-points. The sums over the Fermi surface are at 300 K, without spin–orbit coupling. The plasma frequency is Drude's, unscreened. All electrons are taken to have one mean free path λ, which isn't calculated. Correlations that make electrons heavier are left out. The figures below failed a check, so they are only a guide, and aren't given as values.", "The plasma frequency is 0.23 eV at 39° from the normal to the ab plane, 0.16 at 12° from b and 0.14 at 43° from a, with a root mean square of 0.18. The root-mean-square velocity is 2.52 × 10⁵ m/s.", "The resistivity times λ is 2600 × 10⁻¹⁶ Ω m² at 40° from the normal to the ab plane, 5600 at 19° from b and 7500 at 49° from the normal to the bc plane, with a harmonic mean of 4300. A product of over 999 isn't given as a value, since it is only rough, and the k-mesh's noise can make it far too low.", "With under 0.02 states per eV and atom at the Fermi level the sums are unsure, since the k-meshes may miss or misjudge such small pockets of carriers. The valence and conduction bands overlap by next to nothing, if at all, so the number of carriers depends strongly on the temperature.", "A plasma frequency under 0.2 eV may be mostly the k-mesh's noise.", "These figures fail our check of the slopes at some points, where the interpolated ones are about 13% too shallow.", "The remaining notes are on the crystal's structure and ground state.", "The ground state's bands, in r²SCAN, touch or overlap only slightly, and that functional can close a real gap."]}, "run_times": {"this_property": ["r²SCAN single point with band energies, 5 runs (8 atoms, 150 k-points): from 5 s (bands at 226 k-points) to 21 s (bands at 1,796 k-points) on 16 vCPUs (AMD EPYC), summing to 47 s.", "BoltzTraP2, band interpolation and Boltzmann transport, 3 runs (8 atoms, 2 bands): from 3 s (226 irreducible k-points) to 11 s (1,796 irreducible k-points) on 4 vCPUs (Intel Xeon), summing to 18 s.", "Together these used 14 vCPU-minutes."]}}